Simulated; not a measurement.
{"formula": "Fr2PdPo2", "space_group": "Immm", "property": "refractive index and optical absorption", "method": {"name": "r²SCAN with spin–orbit coupling, by independent particles, with the shift that would give HSE06's gap without the coupling, and without excitons, local fields or phonons", "program": "dft", "known_error": "In our tests it missed 15 measured gaps of compounds of Tl, Pb or Bi by 0.4 eV on average, mostly too low, and eight refractive indices were 4% too high."}, "notes": ["Each transition is smeared by 0.1 eV, which limits how well an onset is placed.", "The onsets share the error of HSE06's gap. In our tests on nine compounds of Pd, Pt or Ir without moments, none an oxide, fluoride or chloride, HSE06 missed the measured gap by 0.3 eV on average, either way.", "The remaining notes are on the crystal's structure and ground state.", "Nearly all the compounds of Fr and Po from which the hull is built are copies of like elements' compounds, so a missing competing phase is likelier than usual.", "The ground state's two gaps alone don't show whether spin–orbit coupling has inverted the bands.", "Without spin–orbit coupling, the gap in r²SCAN+rVV10 of a compound of Pb, Bi or Po can be far wider than the real one, as it is in PbTe and Bi₂Te₃.", "With spin–orbit coupling a gap in r²SCAN+rVV10 is usually too narrow, unless the bands are inverted, so it needn't be nearer the real one than the gap without."], "values": {"refractive_index_at_long_wavelengths": 3.05, "electronic_permittivity": 9.28, "refractive_index_at_589_nm": 2.4, "refractive_index_at_589_nm_by_polarisation": {"along a": 2.55, "along b": 2.63, "along c": 2.46}, "birefringence_at_long_wavelengths": 1.238, "birefringence_at_589_nm": 0.165, "abbe_number": null, "onset_of_direct_absorption_at_1_per_μm_eV": 1.24, "onset_above_band_gap_eV": 0.92, "onset_of_direct_absorption_at_10_per_μm_eV": 1.38, "direct_absorption_at_589_nm_per_μm": 33, "efficiency_of_an_ideal_solar_cell_0.5_μm_thick_by_direct_absorption_percent": 2.8}, "structure": {"cell": {"a": 4.183, "b": 8.573, "c": 11.635}, "sites": [["Fr", "4i", 0, 0, 0.3001], ["Pd", "2b", 0, 0.5, 0.5], ["Po", "4g", 0, 0.2093, 0]], "relaxed_in": "r²SCAN+rVV10", "starting_structure": "a guess, made by putting other elements into another crystal's structure, with its cell estimated from like compounds, by learned potentials and a fit to DFT's volumes"}, "ground_state": {"method": "r²SCAN+rVV10", "program": "dft", "energy_above_hull_meV_per_atom": 0, "magnetic_order": "none"}, "notes_on_the_results": {"notes": ["Every transition is moved up by 0.31 eV, which without the coupling would make the least direct gap 1.53 eV, as in HSE06. The coupling narrows r²SCAN's least direct gap by 0.30 eV, to 0.92 eV, which the shift makes 1.24 eV. It narrows r²SCAN's band gap by 0.49 eV, and the same change turns the 0.80 eV in HSE06 into 0.32 eV.", "Some polarisation reaches 1 per μm at 1.24 eV, and at 1.33 eV all of them do, a spread of 0.09 eV. By axis, it is first reached at 1.24 eV along a, 1.24 eV along b and 1.33 eV along c.", "Up to 8 eV, the mean ε₂, smoothed by 0.1 eV, has peaks of 13 at 1.6 eV, 6.3 at 4.8 eV and 3.6 at 7.1 eV.", "Light of 589 nm lies above the direct gap, so the index there is the real part of a complex one, which we haven't tested and which can change fast with the wavelength. The mean index doesn't rise from 656 nm to 486, where it is 2.68 and 2.14, so it has no Abbe number.", "Sunlight (AM1.5G) offers 68.7 mA/cm² above the band gap of 0.32 eV, of which a film 500 nm thick on a mirror, with no reflection at its front, absorbs 38.0 by direct transitions. With only the radiative loss of a perfect absorber with that gap, a film's efficiency would be 2.8%. With so indirect a gap a real film also absorbs with a phonon's help, as silicon does, and could be far more efficient.", "Without the coupling, by the same functional and shift, absorption would reach 1 per μm at 1.59 eV, which is 0.79 eV above its band gap of 0.80 eV; the spread between polarisations would be 0.09 eV; at 589 nm the absorption would be 40 per μm and the index 2.67; a film's efficiency would be 12.1%."]}, "run_times": {"this_property": ["r²SCAN single point, 2 runs (5 atoms): 24 s (48 k-points) and 59 s (288 k-points) on 4 vCPUs (Intel Xeon).", "r²SCAN single point with band energies, 3 runs (5 atoms, 135 k-points): from 39 s (bands at 25 k-points) to 56 s (bands at 116 k-points) on 4 vCPUs (Intel Xeon), summing to 2.3 min.", "HSE06 single point with band energies (5 atoms, 135 k-points, bands at 10 k-points): 19 s on 32 vCPUs (AMD EPYC).", "r²SCAN+SOC single point with band energies (5 atoms, 80 k-points, with a search for the band edges over many further k-points): 3.6 min on 16 vCPUs (Intel Xeon).", "r²SCAN+SOC ground state and band symmetries (5 atoms, 6×6×6 k-mesh): 66 s on 16 vCPUs (Intel Xeon).", "r²SCAN+SOC single point with independent-particle optics (5 atoms, 135 k-points, 3,645-point k-mesh for the optics, 82 empty bands): 48 min on 16 vCPUs (Intel Xeon).", "r²SCAN single point with independent-particle optics (5 atoms, 135 k-points, 3,645-point k-mesh for the optics, 41 empty bands): 86 s on 16 vCPUs (AMD EPYC).", "r²SCAN single point with independent-particle optics (5 atoms, 144 k-points, 41 empty bands, k·p interpolation between the k-points): 4.1 min on 4 vCPUs (Intel Xeon).", "Together these used 15 vCPU-hours."]}}